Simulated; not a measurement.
{"formula": "Au2AgSb", "space_group": "Pmc2_1", "property": "plasma frequency and Fermi velocity", "method": {"name": "r²SCAN", "program": "The DFT code and BoltzTraP2 26.3.1", "known_error": "In our tests on 28 metals, its plasma frequencies missed the measured ones by 13% in the median and were mostly too high, most of all in the magnets Fe and FeSn, at 1.7 and 2.6 times the measured."}, "notes": ["BoltzTraP2 interpolated the bands from 3960 irreducible k-points. The sums over the Fermi surface are at 300 K, without spin–orbit coupling. The plasma frequency is Drude's, unscreened. All electrons are taken to have one mean free path λ, which isn't calculated. Correlations that make electrons heavier are left out."], "structure": {"cell": {"a": 4.526, "b": 6.136, "c": 5.763}, "sites": [["Au", "2a", 0, 0.0351, 0], ["Au", "2b", 0.5, 0.3002, 0.008], ["Ag", "2a", 0, 0.4672, 0.2768], ["Sb", "2b", 0.5, 0.2281, 0.5204]], "relaxed_in": "r²SCAN", "starting_structure": "a calculated one from the Alexandria database"}, "values": {"plasma_frequency_eV": 6.06, "rms_fermi_velocity_1e5_m_per_s": 9.23, "resistivity_times_mean_free_path_1e-16_ohm_m2": 13.2, "lowest_plasma_frequency_eV": 5.93, "highest_plasma_frequency_eV": 6.21, "resistivity_times_mean_free_path_along_best_axis_1e-16_ohm_m2": 12.8, "resistivity_times_mean_free_path_along_worst_axis_1e-16_ohm_m2": 13.6}, "ground_state": {"method": "r²SCAN", "program": "dft", "energy_above_hull_meV_per_atom": 101, "magnetic_order": "none"}, "notes_on_the_results": {"notes": ["The plasma frequency is 6.21 eV along c, 6.03 along b and 5.93 along a, with a root mean square of 6.06. On their own k-mesh, these sums have 0.33 states per eV and atom at the Fermi level.", "The resistivity times λ is 12.8 × 10⁻¹⁶ Ω m² along b, 13.2 along c and 13.6 along a, with a harmonic mean of 13.2."]}, "run_times": {"this_property": ["r²SCAN single point with band energies (8 atoms, 280 k-points, bands at 96 k-points): 75 s on 4 vCPUs (Intel Xeon).", "r²SCAN single point with band energies, 12 runs (8 atoms, 280 k-points): from 9 s (bands at 230 k-points) to 51 s (bands at 990 k-points) on 16 vCPUs, summing to 5.4 min.", "BoltzTraP2, band interpolation and Boltzmann transport, 4 runs (8 atoms): from 12 s (6 bands, 576 irreducible k-points) to 30 s (7 bands, 1,432 irreducible k-points) on 4 vCPUs (Intel Xeon), summing to 81 s.", "BoltzTraP2, band interpolation and Boltzmann transport (8 atoms, 7 bands, 3,960 irreducible k-points): 65 s on 32 vCPUs (Intel Xeon).", "Together these used 2.2 vCPU-hours."]}}